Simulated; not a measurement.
{"formula": "ScFeIn5", "space_group": "P4/mmm", "property": "magnetic moments under pressure", "method": {"name": "r²SCAN, from cells of slightly less and more volume with the shape and atoms relaxed, at 0 K", "program": "dft", "known_error": "In our tests of r²SCAN on three strongly magnetic metals, the net moment's fall with pressure was within 12% of the measured one in two of them, but three times too small in YFe₂, and in 29 crystals whose d ln m/d ln V was 1 or more, another meta-GGA found no magnetic order in half, and typically differed by a factor of two in the rest."}, "notes": ["The remaining notes are on the crystal's structure and ground state.", "r²SCAN puts the magnetic metals Cr, Fe and Co too low in energy beside many of their compounds, so one that has been made can seem unstable, most of all where that element is among its competing phases.", "r²SCAN can give a metal moments that are too large, or that the real one lacks, and can choose the wrong order."], "values": {"log_moment_slope_with_log_volume": 0.9, "hydrostatic_bulk_modulus_GPa": 67.5}, "structure": {"cell": {"a": 4.543, "c": 7.379}, "sites": [["Sc", "1a", 0, 0, 0], ["Fe", "1b", 0, 0, 0.5], ["In", "1c", 0.5, 0.5, 0], ["In", "4i", 0, 0.5, 0.298]], "relaxed_in": "r²SCAN", "starting_structure": "a calculated one from the Alexandria database"}, "ground_state": {"method": "r²SCAN", "program": "dft", "energy_above_hull_meV_per_atom": 43, "magnetic_order": "antiferromagnetic"}, "notes_on_the_results": {"notes": ["With 2% less and more volume (steps of 0.02 in ln V), and the shape and atoms relaxed, in the same magnetic order, the pressure changes by +1.42 and −1.28 GPa, which is a bulk modulus of 67.5 GPa. Each 1% of volume changes a by 0.36% and c by 0.28%.", "The integral of the spin density's size, which is 0.47 μB per atom, changes by −1.85% when squeezed and by +1.74% when stretched, so d ln m/d ln V is 0.90."]}, "run_times": {"this_property": ["r²SCAN relaxation in a fixed cell, 5 runs (14 atoms, 288 k-points, spin-polarised): from 25 s to 50 s (both of those: 3 steps) on 16 vCPUs (Intel Xeon), summing to 3.2 min."]}}